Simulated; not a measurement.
{"material": "amorphous SiO₂/largely crystalline HfO₂ with an oxide layer of 50% U and 50% Zr", "family": "dipole layers between amorphous silica and largely crystalline hafnia", "design": {"dopant": "U", "codopant": "Zr", "share": 50}, "added_cations_1e14_per_cm2": {"U": 3.63, "Zr": 3.63}, "method": "Learned potentials made this structure. NEP89 quenched the two films, and PET-MAD relaxed them, and then, with every mass set to 25 u, melted the middle of the stack at 5000 K, held it at 3200 K for 4.5 ps, cooled it to 1400 K in 9 ps and then to 100 K, and relaxed it. r²SCAN at 500 eV (PAW, Γ point, dipole correction) then relaxed it for up to 12 steps, towards 0.12 eV/Å. Atoms tagged 0 stayed where the potentials put them, and those tagged 2 moved as one body. The undoped stacks' and crystalline oxides' values were calculated beforehand in the DFT code, with the same PAW files. A threshold shift is the vacuum step of a blank, which is the same stack with a layer of HfO₂, less this stack's.", "check_against_measurements": "This method missed its check: for six elements, differences between mean shifts were 0.32 V off, where 0.25 was allowed and predicting no change gives 0.44. That supports a large change's direction, and not its size. The other quantities are unchecked. No measured shift was compared for U. No measured shift was compared for Zr.", "limits": "There is no silicon channel, gate metal or fixed charge, and the layer was put at the interface by hand. The potentials have no explicit long-range electrostatics. PET-MAD's energies favour large dipoles more than r²SCAN's do, so it probably exaggerates differences between layers. The slab's free faces can set its gap. The melt's height is fixed by an assumed volume for each oxide, which the added thickness mostly repeats.", "note": "This is one small glass. Its step scatters from glass to glass by 0.6 to 1.2 V, depending on the layer, so only the mean of many is a prediction. A state's shares are as the DFT code divides it among the atoms, and another division would give other shares.", "zero_of_the_shifts": "The blank only adds HfO₂ to HfO₂, which should shift nothing, yet its vacuum step lies 0.26 ± 0.05 V from that of the stack with no layer, for an unknown cause. So the zero of these shifts is unsure by about that much, and those from the blank were mostly more negative than the measured ones. This layer's mean shift is negative from the blank and positive from the stack with no layer, so the calculation doesn't show which way it moves a threshold.", "threshold_shift_of_all_cells_V": {"mean": -0.184, "standard_error": 0.067, "cells": 123, "mean_from_the_stack_with_no_layer": 0.084}, "r2SCAN": {"vacuum_step_hafnia_less_silica_eV": -2.689, "slab_gap_eV": 1.051, "highest_filled_state_shares": {"Si": 0.02, "O": 0.95, "Hf": 0.01, "U": 0.0, "Zr": 0.01}, "lowest_empty_state_shares": {"Si": 0.0, "O": 0.15, "Hf": 0.01, "U": 0.83, "Zr": 0.0}, "threshold_shift_V": 1.073, "largest_force_left_eV_per_angstrom": 0.904, "dopants": {"U": {"effective_coordination_number": 5.46, "oxygen_bond_angstrom": 2.077, "share_of_its_oxygens_on_Si": 0.14, "share_of_its_oxygens_on_Hf": 0.68}, "Zr": {"effective_coordination_number": 5.66, "oxygen_bond_angstrom": 2.096, "share_of_its_oxygens_on_Si": 0.3, "share_of_its_oxygens_on_Hf": 0.7}}, "Si_O_Si_bridges": 42, "oxygens_on_one_Si": 12, "O_O_bonds": 0}, "structure_from_the_learned_potentials": {"cell_angstrom": [10.5, 10.5, 30.0], "elements": "Si O Si O O O O O O Si O O O O Si Si O Si O Si O O O O Si O Si Si O O Si O O Si Si Si O O O Si O Si O O O Si Si Si Si O O O O O O O O O O O Si Si O O Si O O Si O O O O Hf O O O O O O O O O O O Hf Hf Hf O Hf O O O O O Hf Hf O O Hf O Hf O O O Hf O O O O Hf Hf O O Hf O O O O Hf Hf O O Hf Hf O O Hf O O Hf O O O Hf Hf O O O Hf O Hf O Hf O O O O O O O O O O O O O U O O U Zr O O Zr Zr U O O Zr O O U", "tags": "1110101011001010111000011000011000001001101011011110011011100010000111001111212221121112122211122121222212112221222121112112111221111221122122221111111111111111111111111111", "positions_angstrom": [[4.609, 9.778, 11.772], [0.07, 0.72, 10.369], [2.46, 7.761, 13.102], [9.895, 1.526, 6.277], [6.345, 2.636, 12.433], [2.95, 8.216, 5.554], [3.649, 8.808, 12.696], [3.954, 6.67, 8.979], [8.668, 1.451, 11.866], [9.874, 0.416, 11.82], [7.539, 0.433, 5.508], [5.524, 9.154, 5.479], [1.429, 7.449, 11.895], [8.316, 4.594, 7.92], [7.482, 9.349, 11.49], [4.426, 3.384, 8.802], [3.356, 3.186, 12.766], [7.281, 4.423, 9.18], [2.015, 2.366, 10.603], [0.412, 2.685, 6.82], [1.203, 8.597, 7.466], [1.874, 0.763, 8.444], [1.94, 2.366, 6.403], [7.465, 5.695, 10.156], [7.605, 6.244, 11.714], [10.326, 4.081, 6.255], [7.068, 9.426, 5.95], [8.041, 10.284, 8.549], [0.317, 2.795, 8.448], [4.824, 9.021, 10.323], [3.661, 9.268, 16.636], [9.375, 7.399, 7.5], [2.1, 6.208, 7.049], [9.219, 7.242, 5.882], [4.06, 9.236, 6.209], [2.875, 1.327, 7.254], [0.481, 0.473, 13.006], [3.12, 4.274, 8.474], [8.546, 5.795, 5.557], [7.787, 2.766, 11.752], [6.16, 9.961, 12.264], [1.636, 7.568, 6.276], [7.219, 7.787, 11.464], [5.764, 4.244, 8.449], [7.705, 3.192, 10.179], [3.454, 2.29, 11.413], [8.265, 1.59, 6.385], [3.924, 8.298, 9.205], [1.318, 7.505, 10.327], [4.495, 2.966, 10.356], [7.523, 10.08, 10.028], [0.289, 7.352, 5.35], [3.415, 0.221, 6.21], [9.082, 6.172, 12.448], [2.428, 8.557, 9.779], [9.588, 9.929, 8.214], [4.273, 2.537, 18.638], [3.87, 0.726, 11.665], [9.025, 9.534, 12.006], [7.849, 1.303, 7.964], [10.303, 8.498, 8.263], [2.657, 5.803, 8.523], [1.52, 6.043, 9.643], [7.112, 9.356, 7.582], [8.732, 4.411, 6.376], [4.313, 8.902, 7.76], [8.168, 8.371, 5.348], [1.032, 1.696, 9.499], [1.401, 8.388, 14.177], [10.4, 8.058, 9.806], [4.19, 2.051, 7.9], [7.878, 3.098, 5.884], [0.745, 9.867, 18.733], [4.048, 8.536, 20.597], [5.507, 2.508, 15.125], [5.202, 6.497, 18.694], [0.722, 4.363, 24.651], [7.477, 2.422, 17.356], [4.224, 4.364, 24.651], [0.723, 9.613, 24.651], [9.475, 1.954, 22.642], [2.47, 5.544, 19.064], [0.974, 8.443, 20.159], [7.724, 9.612, 24.651], [6.023, 7.342, 20.428], [1.113, 3.196, 16.446], [4.583, 4.575, 19.121], [4.225, 9.612, 24.651], [0.433, 4.597, 19.279], [5.974, 9.93, 22.831], [5.972, 1.956, 22.642], [9.475, 9.929, 22.831], [5.989, 8.903, 19.068], [7.68, 6.206, 20.935], [9.666, 2.01, 20.577], [2.473, 8.462, 24.222], [4.22, 7.172, 24.589], [3.988, 3.422, 20.853], [9.475, 3.212, 24.224], [7.001, 7.577, 15.33], [4.224, 5.797, 23.121], [7.726, 4.363, 24.652], [7.726, 7.171, 24.592], [4.225, 1.922, 24.598], [9.379, 7.3, 20.462], [2.474, 4.681, 22.833], [2.921, 6.34, 13.645], [4.179, 0.813, 20.958], [9.475, 4.676, 22.829], [5.974, 3.212, 24.225], [9.475, 8.461, 24.222], [7.768, 1.102, 20.948], [0.724, 7.17, 24.595], [4.225, 0.55, 23.126], [2.468, 7.208, 22.638], [4.314, 6.018, 20.979], [0.725, 1.922, 24.597], [1.531, 3.018, 18.491], [3.125, 4.492, 14.248], [5.545, 2.198, 17.007], [2.476, 1.96, 22.643], [9.296, 8.677, 18.882], [9.544, 5.049, 14.04], [2.474, 3.214, 24.226], [8.041, 4.467, 15.344], [0.78, 3.337, 20.874], [2.415, 2.17, 20.347], [5.975, 4.68, 22.833], [5.975, 7.205, 22.639], [5.733, 2.271, 20.574], [6.374, 3.954, 19.822], [7.684, 9.629, 17.139], [0.763, 0.775, 21.003], [7.725, 0.547, 23.124], [0.724, 5.799, 23.122], [9.298, 9.474, 14.88], [2.353, 0.556, 19.045], [7.724, 1.921, 24.593], [0.726, 0.549, 23.125], [2.688, 10.077, 15.624], [7.726, 5.796, 23.122], [9.477, 7.205, 22.64], [5.974, 8.462, 24.221], [2.475, 9.933, 22.834], [7.729, 8.719, 20.78], [2.95, 3.729, 16.079], [10.159, 4.327, 17.205], [2.907, 8.849, 18.098], [9.678, 6.13, 18.948], [9.634, 0.686, 18.969], [8.548, 3.681, 12.907], [0.877, 4.272, 14.54], [9.119, 3.555, 19.44], [5.672, 4.35, 17.316], [0.487, 1.401, 15.894], [0.717, 6.046, 20.984], [0.715, 10.108, 14.958], [6.557, 5.496, 12.678], [0.343, 9.18, 16.906], [7.739, 10.065, 19.133], [8.104, 4.286, 17.656], [6.076, 0.898, 19.071], [9.74, 6.692, 15.364], [4.252, 10.192, 19.19], [6.498, 3.909, 13.991], [8.683, 8.002, 16.3], [5.005, 5.195, 14.872], [4.364, 7.914, 16.163], [5.684, 6.399, 16.41], [4.656, 0.002, 17.144], [7.573, 6.339, 17.4], [2.59, 7.146, 20.329]]}, "structure_after_r2SCAN": {"cell_angstrom": [10.5, 10.5, 30.0], "elements": "Si O Si O O O O O O Si O O O O Si Si O Si O Si O O O O Si O Si Si O O Si O O Si Si Si O O O Si O Si O O O Si Si Si Si O O O O O O O O O O O Si Si O O Si O O Si O O O O Hf O O O O O O O O O O O Hf Hf Hf O Hf O O O O O Hf Hf O O Hf O Hf O O O Hf O O O O Hf Hf O O Hf O O O O Hf Hf O O Hf Hf O O Hf O O Hf O O O Hf Hf O O O Hf O Hf O Hf O O O O O O O O O O O O O U O O U Zr O O Zr Zr U O O Zr O O U", "tags": "1110101011001010111000011000011000001001101011011110011011100010000111001111212221121112122211122121222212112221222121112112111221111221122122221111111111111111111111111111", "positions_angstrom": [[4.508, 9.842, 11.777], [0.022, 0.718, 10.326], [2.337, 7.857, 13.146], [9.895, 1.526, 6.277], [6.314, 2.764, 12.485], [2.95, 8.216, 5.554], [3.618, 8.785, 12.7], [3.954, 6.67, 8.979], [8.71, 1.725, 11.831], [9.791, 0.579, 11.757], [7.539, 0.433, 5.508], [5.524, 9.154, 5.479], [1.421, 7.386, 11.902], [8.316, 4.594, 7.92], [7.379, 9.526, 11.488], [4.426, 3.384, 8.802], [3.152, 3.385, 12.615], [7.251, 4.553, 9.128], [1.943, 2.385, 10.569], [0.412, 2.685, 6.82], [1.203, 8.597, 7.466], [1.874, 0.763, 8.444], [1.94, 2.366, 6.403], [7.446, 5.953, 9.921], [7.532, 6.442, 11.474], [10.326, 4.081, 6.255], [7.068, 9.426, 5.95], [8.041, 10.284, 8.549], [0.317, 2.795, 8.448], [4.755, 9.118, 10.322], [3.486, 9.998, 16.349], [9.375, 7.399, 7.5], [2.1, 6.208, 7.049], [9.219, 7.242, 5.882], [4.06, 9.236, 6.209], [2.875, 1.327, 7.254], [0.396, 0.746, 12.958], [3.12, 4.274, 8.474], [8.546, 5.795, 5.557], [7.742, 2.965, 11.789], [6.057, 10.113, 12.268], [1.636, 7.568, 6.276], [7.119, 7.977, 11.406], [5.764, 4.244, 8.449], [7.655, 3.453, 10.257], [3.359, 2.342, 11.376], [8.265, 1.59, 6.385], [3.91, 8.307, 9.201], [1.302, 7.487, 10.325], [4.474, 2.936, 10.353], [7.488, 10.222, 10.029], [0.289, 7.352, 5.35], [3.415, 0.221, 6.21], [8.956, 6.365, 12.307], [2.412, 8.537, 9.79], [9.588, 9.929, 8.214], [3.831, 3.269, 18.51], [3.718, 0.778, 11.758], [8.903, 9.751, 12.056], [7.849, 1.303, 7.964], [10.303, 8.498, 8.263], [2.657, 5.803, 8.523], [1.51, 6.031, 9.642], [7.112, 9.356, 7.582], [8.732, 4.411, 6.376], [4.313, 8.902, 7.76], [8.168, 8.371, 5.348], [1.003, 1.689, 9.461], [1.287, 8.733, 14.043], [10.391, 8.066, 9.818], [4.19, 2.051, 7.9], [7.878, 3.098, 5.884], [0.258, 10.991, 18.239], [3.635, 9.511, 20.342], [4.788, 3.288, 14.724], [4.885, 7.339, 18.417], [0.296, 5.334, 24.302], [6.764, 3.109, 16.935], [3.797, 5.334, 24.302], [0.297, 10.583, 24.303], [9.049, 2.925, 22.293], [2.077, 6.498, 18.72], [0.74, 9.467, 19.749], [7.297, 10.582, 24.302], [5.632, 8.248, 20.101], [0.739, 3.556, 16.336], [4.15, 5.489, 18.834], [3.798, 10.582, 24.302], [0.017, 5.53, 18.886], [5.548, 10.9, 22.483], [5.546, 2.927, 22.293], [9.048, 10.899, 22.482], [5.565, 9.799, 18.762], [7.317, 7.137, 20.547], [9.247, 2.976, 20.261], [2.046, 9.432, 23.873], [3.794, 8.142, 24.24], [3.623, 4.397, 20.573], [9.048, 4.183, 23.875], [6.898, 8.052, 15.023], [3.798, 6.767, 22.772], [7.299, 5.333, 24.303], [7.3, 8.141, 24.243], [3.799, 2.893, 24.249], [9.015, 8.226, 20.098], [2.047, 5.652, 22.484], [2.569, 6.491, 13.949], [3.764, 1.741, 20.676], [9.048, 5.647, 22.48], [5.548, 4.182, 23.876], [9.048, 9.432, 23.874], [7.349, 2.023, 20.59], [0.297, 8.141, 24.246], [3.799, 1.52, 22.777], [2.042, 8.178, 22.289], [3.858, 6.995, 20.621], [0.298, 2.892, 24.248], [1.269, 3.987, 18.27], [3.108, 4.582, 14.179], [4.752, 2.988, 16.646], [2.049, 2.93, 22.294], [9.028, 9.75, 18.676], [9.382, 5.41, 13.972], [2.047, 4.184, 23.877], [7.723, 5.029, 15.159], [0.354, 4.31, 20.519], [2.045, 3.098, 20.07], [5.549, 5.65, 22.484], [5.548, 8.176, 22.291], [5.331, 3.167, 20.236], [6.006, 4.78, 19.361], [7.316, 10.044, 16.888], [0.307, 1.733, 20.625], [7.299, 1.517, 22.775], [0.297, 6.769, 22.773], [9.081, 9.89, 14.769], [1.966, 1.412, 18.765], [7.297, 2.891, 24.245], [0.299, 1.52, 22.776], [2.463, 10.682, 15.285], [7.3, 6.767, 22.773], [9.051, 8.175, 22.291], [5.547, 9.432, 23.872], [2.048, 10.904, 22.485], [7.334, 9.636, 20.411], [2.695, 3.762, 15.983], [9.748, 4.816, 16.928], [2.785, 9.603, 17.81], [9.419, 7.214, 18.424], [9.115, 1.738, 18.578], [8.438, 3.924, 12.968], [0.622, 4.43, 14.471], [8.679, 4.554, 19.164], [4.952, 5.124, 16.977], [0.197, 1.645, 16.378], [0.254, 7.031, 20.592], [0.484, 10.424, 14.858], [6.404, 5.63, 12.298], [0.183, 9.58, 16.729], [7.312, 10.961, 18.766], [7.621, 4.831, 17.35], [5.665, 1.72, 18.802], [9.507, 7.144, 15.256], [3.842, 11.111, 18.914], [6.341, 4.319, 13.747], [8.436, 8.41, 16.227], [4.881, 5.766, 14.49], [4.247, 8.706, 15.819], [5.37, 7.033, 15.971], [4.296, 0.877, 16.812], [7.147, 6.85, 17.153], [2.194, 8.162, 19.903]]}, "run_times": ["melt and quench of 2 cells with the learned potential PET-MAD, 64 runs (172 atoms): 4,223 to 6,069 s each on 4 vCPUs (AMD EPYC).", "r²SCAN relaxation, 127 runs (172 atoms): 439 to 5,403 s each on 16 vCPUs (AMD EPYC, Intel Xeon).", "HSE06 single point, 4 runs (172 atoms): 706 to 1,193 s each on 16 vCPUs (AMD EPYC, Intel Xeon)."]}